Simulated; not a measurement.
{"formula": "Bi3In4S10", "space_group": "P-1", "property": "point defect", "of": {"defect": "N on S's site", "site": ["S", "2i", 0.3686, 0.5193, 0.8976]}, "method": {"name": "r²SCAN supercell at one k-point, searched from several starting structures in PBEsol, corrected for its size, and set against HSE06's band edges", "program": "VASP 6.6.1, with our DFT code for the band edges and the permittivity, and pydefect 0.10.1 for the correction", "known_error": "Twenty-four acceptors' levels were 0.26 eV from measured ones on average, and mostly too deep; formation energies were 0.5 eV off for Schottky and Frenkel pairs, nearly all in halides, and a like calculation of neutral oxygen vacancies was 0.8 eV off."}, "notes": ["Charges from +3 to −1 were calculated, in a supercell of 136 atoms whose images lie 14.0 Å apart. There, at one mean-value k-point, away from Γ, VASP relaxed 18 defect structures with PBEsol, and then, with r²SCAN, the best at each charge that the defect held. A relaxation stops, often at its first step in the second functional, once it is predicted to gain under 4 meV more in the first or 8 meV in the second, and that gain is counted. One that runs out of steps may have up to 50 meV left. The size correction (after Kumagai and Oba) uses a static permittivity of 32 to 62 by axis. Of three sites it is on the one that is lowest at a charge of −1, by 0.23 and 0.29 eV in PBEsol. Its other charges were started only there, and on another site its levels may differ. Of the 40 sites that S has, only three were calculated.", "N₂ is taken as no richer than at 1000 K and 1 bar, and all else is at 0 K.", "Only the nearest neighbours are listed, so longer bonds may be left out.", "The remaining notes are on the crystal's structure and ground state.", "Without spin–orbit coupling, the gap in r²SCAN of a compound of Pb, Bi or Po can be far wider than the real one, as it is in PbTe and Bi₂Te₃.", "With spin–orbit coupling a gap in r²SCAN is usually too narrow, so it needn't be nearer the real one than the gap without."], "caution": "The crystal's structure or ground state is in some doubt; see the notes after the results.", "structure": {"cell": {"a": 7.705, "b": 11.677, "c": 17.923, "alpha": 82.18, "beta": 89.96, "gamma": 89.96}, "sites": [["Bi", "2i", 0.0764, 0.247, 0.1163], ["Bi", "2i", 0.1242, 0.4443, 0.8117], ["Bi", "2i", 0.1271, 0.3099, 0.3659], ["Bi", "2i", 0.3276, 0.751, 0.8837], ["Bi", "2i", 0.3748, 0.5397, 0.1894], ["Bi", "2i", 0.3763, 0.6893, 0.6342], ["In", "2i", 0.1254, 0.0892, 0.7618], ["In", "2i", 0.125, 0.4026, 0.5798], ["In", "2i", 0.1248, 0.957, 0.4153], ["In", "2i", 0.1286, 0.8754, 0.0598], ["In", "2i", 0.3745, 0.0435, 0.5842], ["In", "2i", 0.375, 0.5993, 0.4199], ["In", "2i", 0.3759, 0.9161, 0.2372], ["In", "2i", 0.3786, 0.1277, 0.9457], ["S", "2i", 0.1198, 0.2622, 0.9715], ["S", "2i", 0.1198, 0.4789, 0.1022], ["S", "2i", 0.1225, 0.0453, 0.2725], ["S", "2i", 0.1244, 0.6678, 0.7405], ["S", "2i", 0.1252, 0.1859, 0.6188], ["S", "2i", 0.125, 0.6173, 0.5235], ["S", "2i", 0.1253, 0.8974, 0.5603], ["S", "2i", 0.1249, 0.9797, 0.9133], ["S", "2i", 0.1261, 0.7807, 0.1971], ["S", "2i", 0.1268, 0.543, 0.3305], ["S", "2i", 0.3686, 0.5193, 0.8976], ["S", "2i", 0.3702, 0.7327, 0.0278], ["S", "2i", 0.3723, 0.9556, 0.7275], ["S", "2i", 0.3753, 0.1028, 0.4391], ["S", "2i", 0.3747, 0.2196, 0.8069], ["S", "2i", 0.3753, 0.3836, 0.4767], ["S", "2i", 0.3765, 0.0178, 0.0863], ["S", "2i", 0.3756, 0.3215, 0.257], ["S", "2i", 0.3763, 0.4563, 0.67], ["S", "2i", 0.3756, 0.8163, 0.3804]], "relaxed_in": "r²SCAN", "starting_structure": "a calculated one from the Materials Project"}, "values": {"host_band_gap_eV": 1.58, "stable_charges": [3, -1], "transition_levels": [{"charges": "+3/-1", "above_valence_band_eV": 0.55, "below_conduction_band_eV": 1.03}], "formation_energy_with_fermi_level_at_valence_band_top_eV": {"+3": 0.9, "+2": 1.55, "+1": 2.8, "-1": 3.09}, "formation_energy_with_fermi_level_in_mid_gap_eV": 2.3, "growth_for_these_energies": {"favours_the_defect": "most", "chemical_potentials_from_elements_at_0_K_eV": {"N": -1.03, "S": -0.73}, "in_equilibrium_with": ["the phases into which the crystal would decompose, in its place", "elemental Bi", "N₂ gas at 1000 K and 1 bar", "solid In₂S₃ from the Materials Project", "solid BiInS₃ (structure by analogy)"]}}, "ground_state": {"method": "r²SCAN", "program": "our DFT code", "energy_above_hull_meV_per_atom": 9, "magnetic_order": "none"}, "notes_on_the_results": {"notes": ["Aligned by the mean electrostatic potential, HSE06's valence-band top lies 0.24 eV below r²SCAN's, and its conduction-band bottom 0.06 eV above r²SCAN's, whose gap is 1.27 eV with the supercell's settings. These values leave out spin–orbit coupling, which narrows the ground state's gap by 0.28 eV. Unless it is said below, a deep level stays put while those edges move, so its depth changes by that edge's shift.", "The level (+3/−1) takes more than one electron at once (negative U), and there the charge +2 lies 0.10 eV higher, +1 lies 0.80 eV higher and 0 lies 0.32 eV higher with its hole self-trapped (and its self-interaction taken out).", "At a charge of −1, it has 3 Bi at 2.19 to 2.22 Å, where S had 3 Bi at 2.66 to 2.70 Å, and lies 0.4 Å off the site. At a charge of +3, it has 3 Bi at 2.17 to 2.23 Å, where S had 3 Bi at 2.66 to 2.70 Å, and lies 0.5 Å off the site, and 4 Bi atoms have moved 0.8 to 0.9 Å off their sites.", "These energies put the crystal 9 meV per atom above its competing phases of other formulas, which is within the functional's error, so it is taken as level with them, which narrows the chemical potentials' range or fixes them.", "The following capture's numbers are only for information, and aren't settled, since one of its two states is never stable. At a charge of 0 the defect can capture an electron from the conduction-band bottom, which frees 1.35 eV. The atoms then move, by 4.6 amu^½ Å in mass-weighted distance, and give 0.30 eV to phonons, so the emission peaks at 1.05 eV. Of that relaxation, 0.10 eV is the correction for the cell's size, mostly for the ions' polarisation beyond it. The motion and its forces are only those within the cell. By the forces that set off that motion, the phonons' mean energy is 25 meV, and so the Huang–Rhys factor is 12. That makes the band 0.20 eV wide at half its height in the cold, and 0.30 eV at 300 K. The two states' parabolas cross 0.93 eV up, which is the classical barrier to capture without light. Any error in HSE06's gap passes into these energies. This capture is at the level (0/−1), 0.23 eV above the valence-band top and 1.35 eV below the conduction-band bottom. That isn't among the levels above, since the state at a charge of 0 misses being stable by 0.32 eV where it comes nearest. In that state the hole traps itself. It is shared by two Bi that were already bonded, and hold 25% and 24% of its orbital. Their bond lengthens from 3.13 to 3.33 Å. The first Bi's bond to N, of 2.22 Å, shortens by 0.02 Å, and its bond to S, of 2.65 Å, shortens by 0.03 Å.", "With the Fermi level at the valence-band top, the formation energy is 2.86 eV at a charge of 0. By these runs that charge is never stable.", "The remaining notes are on the crystal's structure and ground state.", "The crystal's relaxation began in space group P1 with 68 atoms in the primitive cell, and ended within 0.03 Å of the higher symmetry of space group P-1.", "The ground state's band edges weren't searched for again with spin–orbit coupling, so its gap with that may be too wide."]}, "run_times": {"this_property": ["Our DFT code, r²SCAN single point, 2 runs (68 atoms): 26 s (8 k-points) and 80 s (30 k-points) on 16 vCPUs (Intel Xeon).", "Our DFT code, HSE06 single point with band energies (68 atoms, 4 k-points, bands at 3 k-points): 3.8 h on 32 vCPUs (Intel Xeon).", "Our DFT code, r²SCAN single point with band energies (68 atoms, 18 k-points, bands at 4 k-points): 94 s on 16 vCPUs (Intel Xeon).", "Our DFT code, r²SCAN DFPT Γ-point phonons, permittivity and Born charges with their ground state (68 atoms, 12 k-points, further k-points of its own for the field's response): 79 min on 16 vCPUs (Intel Xeon).", "pydefect, finite-size charge corrections, 45 runs: 2 to 8 s each on 4 vCPUs, summing to 2.4 min.", "Its runs, timed or not, include those on the perfect crystal, and any on an element, but not those behind its hull of competing phases."]}}